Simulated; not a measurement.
{"material": "amorphous SiO₂/largely crystalline HfO₂ with an oxide layer of 75% Th and 25% Sr", "family": "dipole layers between amorphous silica and largely crystalline hafnia", "design": {"dopant": "Sr", "codopant": "Th", "share": 75}, "added_cations_1e14_per_cm2": {"Sr": 1.81, "Th": 5.44}, "method": "Learned potentials made this structure. NEP89 quenched the two films, and PET-MAD relaxed them, and then, with every mass set to 25 u, melted the middle of the stack at 5000 K, held it at 3200 K for 4.5 ps, cooled it to 1400 K in 9 ps and then to 100 K, and relaxed it. r²SCAN at 500 eV (PAW, Γ point, dipole correction) then relaxed it for up to 12 steps, towards 0.12 eV/Å. Atoms tagged 0 stayed where the potentials put them, and those tagged 2 moved as one body. The undoped stacks' and crystalline oxides' values were calculated beforehand in the DFT code, with the same PAW files. A threshold shift is the vacuum step of a blank, which is the same stack with a layer of HfO₂, less this stack's.", "check_against_measurements": "This method missed its check: for six elements, differences between mean shifts were 0.32 V off, where 0.25 was allowed and predicting no change gives 0.44. That supports a large change's direction, and not its size. The other quantities are unchecked. Measured with Sr alone, in other stacks: the most negative of five caps of unknown dose (Kirsch et al., Applied Physics Letters, 2008), whose shifts were 0.25 to 0.6 V in size (Sivasubramani et al., VLSI Symposium 2007). No measured shift was compared for Th.", "limits": "There is no silicon channel, gate metal or fixed charge, and the layer was put at the interface by hand. The potentials have no explicit long-range electrostatics. PET-MAD's energies favour large dipoles more than r²SCAN's do, so it probably exaggerates differences between layers. The slab's free faces can set its gap. The melt's height is fixed by an assumed volume for each oxide, which the added thickness mostly repeats.", "note": "This is one small glass. Its step scatters from glass to glass by 0.6 to 1.2 V, depending on the layer, so only the mean of many is a prediction. A state's shares are as the DFT code divides it among the atoms, and another division would give other shares.", "zero_of_the_shifts": "The blank only adds HfO₂ to HfO₂, which should shift nothing, yet its vacuum step lies 0.26 ± 0.05 V from that of the stack with no layer, for an unknown cause. So the zero of these shifts is unsure by about that much, and those from the blank were mostly more negative than the measured ones.", "threshold_shift_of_all_cells_V": {"mean": -0.555, "standard_error": 0.072, "cells": 128, "mean_from_the_stack_with_no_layer": -0.291}, "r2SCAN": {"vacuum_step_hafnia_less_silica_eV": -0.036, "slab_gap_eV": 3.748, "highest_filled_state_shares": {"Si": 0.0, "O": 0.94, "Hf": 0.04, "Th": 0.01, "Sr": 0.01}, "lowest_empty_state_shares": {"Si": 0.02, "O": 0.28, "Hf": 0.01, "Th": 0.68, "Sr": 0.0}, "threshold_shift_V": -1.49, "largest_force_left_eV_per_angstrom": 0.09, "dopants": {"Sr": {"effective_coordination_number": 5.64, "oxygen_bond_angstrom": 2.547, "share_of_its_oxygens_on_Si": 0.33, "share_of_its_oxygens_on_Hf": 0.67}, "Th": {"effective_coordination_number": 5.17, "oxygen_bond_angstrom": 2.311, "share_of_its_oxygens_on_Si": 0.58, "share_of_its_oxygens_on_Hf": 0.42}}, "Si_O_Si_bridges": 38, "oxygens_on_one_Si": 20, "O_O_bonds": 0}, "structure_from_the_learned_potentials": {"cell_angstrom": [10.5, 10.5, 30.0], "elements": "Si Si O O Si O Si O Si Si O O O O O O Si O O Si O O Si O O O O O Si O O O O Si O O Si Si O O Si O Si Si O O Si Si O O O O O O Si O O O O O O O Si O O Si O Si Si O O Si O O O Hf Hf O Hf Hf O Hf Hf O O O O O O Hf O O O O O O O O O Hf Hf O O O Hf Hf O O O Hf O O O O Hf O Hf O O Hf Hf O Hf Hf Hf Hf O O O O O Hf O Hf O O O O O Hf O O O Hf Th O Th O O Th O Sr O O O O O O Th Th Sr O O O O Th", "tags": "1010111100011110001000011011000000011001111000111010100111000110000100011122122211121221221112212221211211121222212111221211212111222211212111221111111111111111111111", "positions_angstrom": [[9.599, 1.535, 12.185], [3.743, 7.962, 6.356], [0.335, 1.428, 11.09], [6.683, 7.696, 8.251], [10.32, 9.909, 14.578], [1.194, 7.732, 9.81], [8.009, 9.699, 11.025], [2.704, 5.626, 9.381], [7.82, 4.75, 7.409], [2.595, 2.684, 7.686], [5.491, 1.182, 6.522], [3.039, 10.037, 13.089], [2.892, 5.62, 12.07], [2.362, 2.625, 15.61], [7.018, 9.771, 9.751], [7.615, 5.301, 8.928], [2.109, 6.927, 8.666], [10.08, 1.79, 8.522], [6.366, 6.737, 10.697], [6.416, 6.373, 9.136], [4.412, 10.348, 8.484], [3.906, 3.559, 8.005], [4.159, 0.345, 6.948], [9.458, 8.971, 10.717], [7.242, 8.821, 12.182], [9.396, 4.462, 7.246], [4.817, 4.236, 13.108], [5.064, 0.16, 11.107], [6.806, 7.455, 6.639], [1.114, 6.364, 7.534], [6.284, 1.548, 9.019], [2.072, 2.208, 9.122], [2.573, 7.153, 5.504], [4.028, 4.717, 9.126], [5.128, 5.672, 8.473], [10.105, 0.748, 13.55], [10.482, 8.841, 9.466], [6.64, 1.864, 7.453], [7.368, 5.939, 6.384], [2.361, 6.344, 14.489], [4.526, 9.355, 16.369], [9.09, 9.317, 15.444], [1.339, 5.795, 15.694], [9.496, 8.738, 6.711], [3.752, 9.564, 6.056], [1.523, 3.654, 7.012], [5.566, 3.089, 14.081], [0.757, 1.31, 9.532], [4.36, 4.048, 10.547], [0.493, 5.216, 5.316], [6.814, 6.393, 13.354], [6.892, 3.44, 7.176], [8.327, 0.675, 11.619], [9.544, 8.254, 8.272], [1.056, 6.641, 5.942], [0.91, 0.102, 15.548], [0.854, 10.188, 9.245], [9.451, 3.057, 12.588], [3.296, 7.754, 7.92], [2.926, 1.389, 6.795], [8.011, 1.134, 7.056], [2.665, 2.93, 12.374], [3.594, 4.173, 11.991], [10.473, 7.84, 5.759], [5.292, 7.533, 6.024], [9.605, 1.288, 7.028], [10.063, 10.273, 6.646], [5.624, 0.182, 9.602], [0.107, 3.94, 6.308], [7.954, 8.522, 6.169], [10.096, 2.412, 5.92], [6.382, 7.398, 12.165], [3.439, 2.649, 20.7], [0.314, 9.302, 20.953], [1.903, 4.096, 22.867], [8.622, 0.595, 24.249], [9.213, 7.761, 16.704], [4.621, 7.601, 22.673], [3.376, 0.598, 24.258], [6.037, 2.347, 23.148], [8.919, 6.28, 19.993], [1.784, 3.763, 20.066], [3.678, 6.303, 18.138], [9.873, 4.1, 22.663], [7.953, 0.072, 19.431], [9.872, 0.598, 22.666], [4.672, 2.351, 24.625], [7.196, 4.177, 19.881], [4.622, 0.601, 22.671], [0.789, 5.848, 23.148], [0.41, 8.803, 13.56], [5.952, 2.294, 21.052], [8.752, 2.318, 20.544], [9.871, 7.599, 22.663], [1.902, 7.599, 22.868], [5.786, 9.614, 17.353], [9.92, 2.35, 24.623], [7.48, 9.348, 24.672], [7.479, 5.843, 24.677], [4.916, 10.037, 13.019], [6.037, 9.348, 23.15], [5.663, 9.39, 20.884], [4.97, 1.555, 13.822], [2.229, 2.348, 24.684], [6.626, 9.064, 18.995], [10.004, 0.689, 20.388], [0.699, 5.583, 21.041], [2.23, 9.348, 24.683], [0.767, 2.268, 21.07], [3.374, 7.598, 24.26], [7.151, 0.597, 22.857], [4.622, 4.105, 22.673], [1.902, 0.598, 22.87], [5.261, 1.307, 18.846], [0.789, 2.347, 23.152], [7.141, 3.305, 13.965], [7.213, 2.056, 19.298], [10.251, 8.141, 18.377], [9.921, 9.344, 24.623], [8.626, 7.594, 24.249], [9.239, 4.402, 20.621], [7.478, 2.345, 24.672], [4.338, 0.901, 20.62], [3.934, 8.034, 20.683], [0.788, 9.347, 23.151], [0.128, 7.412, 20.185], [7.152, 4.098, 22.858], [4.988, 4.451, 18.406], [3.175, 9.827, 20.254], [7.674, 3.008, 17.607], [7.148, 7.595, 22.865], [3.374, 4.097, 24.259], [9.92, 5.845, 24.62], [8.625, 4.095, 24.248], [5.669, 5.944, 21.146], [3.679, 0.252, 16.34], [4.671, 5.848, 24.635], [5.038, 7.559, 19.123], [2.228, 5.848, 24.679], [5.036, 4.225, 20.534], [10.091, 6.07, 12.624], [2.293, 7.458, 19.449], [4.673, 9.35, 24.629], [6.034, 5.845, 23.156], [8.84, 4.797, 13.917], [5.329, 6.25, 16.655], [2.156, 1.42, 13.921], [2.29, 2.898, 18.345], [4.884, 7.914, 12.56], [4.695, 6.414, 14.645], [8.39, 5.986, 16.033], [1.713, 9.549, 17.867], [7.636, 7.661, 18.032], [5.092, 8.937, 14.875], [0.475, 7.104, 16.053], [3.551, 8.114, 16.834], [3.274, 5.213, 19.973], [5.1, 3.731, 15.512], [1.366, 7.172, 12.497], [7.135, 5.277, 17.867], [0.185, 2.633, 17.104], [0.318, 4.604, 15.238], [10.435, 4.03, 19.109], [0.231, 0.788, 18.644], [2.408, 5.409, 16.874], [4.019, 2.486, 17.101]]}, "structure_after_r2SCAN": {"cell_angstrom": [10.5, 10.5, 30.0], "elements": "Si Si O O Si O Si O Si Si O O O O O O Si O O Si O O Si O O O O O Si O O O O Si O O Si Si O O Si O Si Si O O Si Si O O O O O O Si O O O O O O O Si O O Si O Si Si O O Si O O O Hf Hf O Hf Hf O Hf Hf O O O O O O Hf O O O O O O O O O Hf Hf O O O Hf Hf O O O Hf O O O O Hf O Hf O O Hf Hf O Hf Hf Hf Hf O O O O O Hf O Hf O O O O O Hf O O O Hf Th O Th O O Th O Sr O O O O O O Th Th Sr O O O O Th", "tags": "1010111100011110001000011011000000011001111000111010100111000110000100011122122211121221221112212221211211121222212111221211212111222211212111221111111111111111111111", "positions_angstrom": [[9.501, 1.688, 12.084], [3.743, 7.962, 6.356], [0.317, 1.474, 11.084], [6.683, 7.696, 8.251], [10.076, 10.109, 14.513], [1.2, 7.754, 9.785], [8.019, 9.761, 10.971], [2.705, 5.636, 9.393], [7.82, 4.75, 7.409], [2.595, 2.684, 7.686], [5.491, 1.182, 6.522], [2.945, 10.108, 12.948], [3.126, 5.754, 12.255], [2.16, 2.881, 15.461], [7.004, 9.761, 9.712], [7.615, 5.301, 8.928], [2.109, 6.927, 8.666], [10.08, 1.79, 8.522], [6.364, 6.781, 10.672], [6.416, 6.373, 9.136], [4.412, 10.348, 8.484], [3.906, 3.559, 8.005], [4.159, 0.345, 6.948], [9.476, 9.051, 10.677], [7.331, 8.863, 12.147], [9.396, 4.462, 7.246], [4.938, 4.178, 13.044], [5.066, 0.197, 11.097], [6.806, 7.455, 6.639], [1.114, 6.364, 7.534], [6.284, 1.548, 9.019], [2.072, 2.208, 9.122], [2.573, 7.153, 5.504], [4.028, 4.717, 9.126], [5.128, 5.672, 8.473], [9.907, 0.992, 13.522], [10.498, 8.866, 9.448], [6.64, 1.864, 7.453], [7.368, 5.939, 6.384], [2.18, 6.466, 14.501], [4.179, 9.535, 16.264], [8.806, 9.461, 15.272], [1.041, 5.953, 15.611], [9.496, 8.738, 6.711], [3.752, 9.564, 6.056], [1.523, 3.654, 7.012], [5.615, 3.095, 14.129], [0.757, 1.324, 9.542], [4.331, 4.064, 10.551], [0.493, 5.216, 5.316], [6.792, 6.454, 13.258], [6.892, 3.44, 7.176], [8.288, 0.77, 11.478], [9.544, 8.254, 8.272], [1.056, 6.641, 5.942], [0.617, 0.278, 15.548], [0.882, 10.208, 9.228], [9.275, 3.233, 12.304], [3.296, 7.754, 7.92], [2.926, 1.389, 6.795], [8.011, 1.134, 7.056], [2.628, 3.038, 12.419], [3.625, 4.216, 12.029], [10.473, 7.84, 5.759], [5.292, 7.533, 6.024], [9.605, 1.288, 7.028], [10.063, 10.273, 6.646], [5.62, 0.186, 9.605], [0.107, 3.94, 6.308], [7.954, 8.522, 6.169], [10.096, 2.412, 5.92], [6.399, 7.51, 12.107], [3.073, 2.894, 20.571], [-0.045, 9.56, 20.797], [1.554, 4.359, 22.742], [8.273, 0.858, 24.124], [8.9, 7.892, 16.545], [4.272, 7.863, 22.548], [3.027, 0.86, 24.133], [5.688, 2.609, 23.023], [8.538, 6.598, 20.054], [1.404, 4.001, 19.916], [3.279, 6.587, 18.016], [9.524, 4.362, 22.538], [7.587, 0.274, 19.325], [9.523, 0.861, 22.541], [4.323, 2.613, 24.5], [6.816, 4.441, 19.674], [4.272, 0.864, 22.546], [0.44, 6.11, 23.023], [0.286, 9.087, 13.469], [5.6, 2.547, 20.926], [8.356, 2.569, 20.455], [9.522, 7.861, 22.538], [1.553, 7.862, 22.743], [5.42, 9.828, 17.277], [9.571, 2.612, 24.498], [7.131, 9.611, 24.547], [7.13, 6.106, 24.552], [4.823, 10.126, 13.028], [5.688, 9.61, 23.025], [5.346, 9.604, 20.754], [5.035, 1.576, 13.832], [1.88, 2.61, 24.559], [6.311, 9.184, 18.859], [9.594, 0.936, 20.294], [0.367, 5.817, 20.905], [1.881, 9.61, 24.558], [0.386, 2.536, 20.937], [3.025, 7.86, 24.135], [6.802, 0.86, 22.732], [4.273, 4.367, 22.548], [1.552, 0.86, 22.745], [4.892, 1.554, 18.72], [0.44, 2.61, 23.027], [7.194, 3.342, 14.11], [6.859, 2.25, 19.186], [9.96, 8.222, 18.206], [9.572, 9.606, 24.498], [8.276, 7.856, 24.124], [8.838, 4.667, 20.502], [7.129, 2.607, 24.546], [3.982, 1.157, 20.509], [3.657, 8.256, 20.566], [0.439, 9.609, 23.026], [-0.247, 7.636, 20.098], [6.803, 4.36, 22.733], [4.59, 4.636, 18.249], [2.864, 10.07, 20.136], [7.355, 3.139, 17.481], [6.799, 7.858, 22.74], [3.025, 4.36, 24.134], [9.571, 6.107, 24.495], [8.276, 4.357, 24.122], [5.271, 6.215, 21.02], [3.398, 0.472, 16.043], [4.322, 6.111, 24.51], [4.732, 7.754, 18.984], [1.879, 6.11, 24.554], [4.676, 4.484, 20.4], [10.147, 6.268, 12.522], [2.009, 7.708, 19.369], [4.324, 9.612, 24.504], [5.685, 6.108, 23.031], [8.746, 4.956, 13.733], [4.863, 6.425, 16.446], [2.04, 1.436, 13.97], [1.868, 3.053, 18.222], [4.916, 8.043, 12.479], [4.546, 6.378, 14.362], [8.107, 6.08, 15.872], [1.364, 9.817, 17.93], [7.289, 7.778, 17.827], [4.792, 8.994, 14.829], [0.107, 7.255, 15.744], [3.141, 8.425, 16.858], [2.915, 5.424, 19.826], [5.039, 3.827, 15.486], [1.345, 7.425, 12.553], [6.708, 5.366, 17.555], [-0.246, 2.84, 16.998], [0.079, 4.729, 15.113], [10.016, 4.313, 18.974], [-0.199, 1.028, 18.546], [1.911, 5.609, 16.929], [3.682, 2.735, 17.061]]}, "run_times": ["melt and quench of 2 cells with the learned potential PET-MAD, 64 runs (166 atoms): 2,112 to 5,669 s each on 4 vCPUs (AMD EPYC, Intel Xeon).", "r²SCAN relaxation, 128 runs (166 atoms): 172 to 1,540 s each on 16 vCPUs (AMD EPYC, Intel Xeon).", "HSE06 single point, 4 runs (166 atoms): 456 to 964 s each on 16 vCPUs (AMD EPYC, Intel Xeon)."]}